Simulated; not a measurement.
{"formula": "Au2Pb", "space_group": "Fd-3m", "property": "electron–phonon coupling and superconductivity", "method": {"name": "An attempt at harmonic phonons and their coupling to the electrons by linear response in PBEsol, with spin–orbit coupling", "program": "dft", "known_error": "In our tests on 11 heavy superconductors it gave 0.4 to 3.4 times the measured transition temperatures, and typically 0.8 times."}, "notes": ["The second relaxation has no spin–orbit coupling.", "It's in PBEsol since we don't run r²SCAN's linear response with spin–orbit coupling.", "The remaining notes are on the crystal's structure and ground state.", "A real form can lie above another if it is made at high pressure or temperature. DFT can also misrank two forms, as r²SCAN puts rutile above anatase, and hcp Co above bcc."], "caution": "The crystal's structure or ground state is in some doubt; see the notes after the results.", "structure": {"origin_choice": 2, "cell": {"a": 8.043}, "sites": [["Au", "16c", 0, 0, 0], ["Pb", "8b", 0.375, 0.375, 0.375]], "relaxed_in": "r²SCAN", "starting_structure": "a measured one from the Crystallography Open Database"}, "values": {"electron_phonon_coupling_lambda": null, "superconducting_temperature_K": null}, "ground_state": {"method": "r²SCAN", "program": "dft", "energy_above_hull_meV_per_atom": 14, "magnetic_order": "none"}, "notes_on_the_results": {"notes": ["No value is given. In PBEsol it has an imaginary harmonic phonon, of 3.6i meV at Γ. The crystal may distort, or be held by its atoms' own motion, or the functional may be wrong. A mode this small can also come from too few k-points. Over the three modes of that frequency, Au has 100% of the atoms' mean square displacement. Of the mean square motion between Au and its nearest neighbours (Au), nearly all is across the bonds. For the linear response, the crystal was first relaxed again in PBEsol, where its volume is 3.3% smaller.", "The remaining notes are on the crystal's structure and ground state.", "Another structure of this formula, one from the Materials Project in space group Pbcn, lies 6 meV per atom below the crystal."]}, "run_times": {"this_property": ["PBEsol single point, 2 runs (6 atoms): 4 s (4×4×4 k-mesh) and 7 s (8×8×8 k-mesh) on 4 vCPUs (Intel Xeon).", "PBEsol relaxation, 2 runs (6 atoms): 6 s (5×5×5 k-mesh, 5 steps) and 12 s (9×9×9 k-mesh, 4 steps) on 4 vCPUs (Intel Xeon).", "PBEsol+SOC DFPT electron–phonon coupling with its ground state, Boltzmann resistivity and Eliashberg equations, stopped early after an imaginary phonon (6 atoms, 6×6×6 k-mesh, 2×2×2 q-mesh): 2.0 min on 60 vCPUs (Intel Xeon).", "Together these used 2.1 vCPU-hours."]}}